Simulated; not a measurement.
{"formula": "RuPSe", "space_group": "P2_1/c", "property": "electric field gradients and quadrupole couplings", "method": {"name": "r²SCAN", "program": "dft", "known_error": "In our tests on 74 crystals, 83 quadrupole couplings of various elements lay typically 10% from the measured ones, and within 25% four times in five, though small ones can be far off."}, "notes": ["The gradients are for atoms at rest. Vzz is the tensor's principal value of largest size. A coupling is the size of eQVzz/h, for the isotope's tabulated quadrupole moment Q (Stone, IAEA, INDC(NDS)-0833, 2021)."], "caution": "The crystal's structure or ground state is in some doubt; see the notes after the results.", "structure": {"cell": {"a": 5.936, "b": 5.948, "c": 6.017, "beta": 112.02}, "sites": [["Ru", "4e", 0.2355, 0.0099, 0.2102], ["P", "4e", 0.3553, 0.1283, 0.6202], ["Se", "4e", 0.1657, 0.6235, 0.308]], "relaxed_in": "r²SCAN", "starting_structure": "a calculated one from the Materials Project"}, "values": {"sites": {"Ru": {"Vzz_1e21_V_per_m2": -8.82, "asymmetry": 0.23, "Vzz_axis": "along its bonds to P and Se", "isotope": "101Ru", "quadrupole_coupling_size_MHz": 98.1, "highest_NQR_line_MHz": 29.1}, "P": {"Vzz_1e21_V_per_m2": 10.8, "asymmetry": 0.14}, "Se": {"Vzz_1e21_V_per_m2": -13.2, "asymmetry": 0.26}}}, "ground_state": {"method": "r²SCAN", "program": "dft", "energy_above_hull_meV_per_atom": 157, "magnetic_order": "none"}, "notes_on_the_results": {"notes": ["By Löwdin's projections, Ru's d orbitals hold 7.38 electrons, and dxy + dx²−y² − (dxz + dyz)/2 − dz² is −0.24, with z along the axis of Vzz. These counts move charge from anions to cations, so they compare only between sites with like neighbours, and to about 0.03 electron. A positive imbalance makes Vzz more positive, but uneven p orbitals, which aren't counted, often outweigh it.", "The remaining notes are on the crystal's structure and ground state.", "The crystal lies 157 meV per atom above another structure of this formula, one from our own calculations in space group P2_1/c too but with its atoms arranged differently.", "In r²SCAN, a gap as narrow as this crystal's is often half the real one, or less."]}, "run_times": {"this_property": ["r²SCAN single point with electric field gradients (12 atoms, 192 k-points): 14 s on 4 vCPUs (AMD EPYC).", "r²SCAN single point (12 atoms, 192 k-points): 21 s on 4 vCPUs (AMD EPYC).", "Together these used 2.3 vCPU-minutes."]}}